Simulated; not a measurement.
{"formula": "InGa3O6", "space_group": "Cm", "property": "point defect", "of": {"defect": "Cl on O's site", "site": ["O", "2a", 0.3065, 0, 0.4133]}, "method": {"name": "r²SCAN supercell at one k-point, searched from several starting structures in PBEsol, relaxed in VASP, given its energies by single points in our DFT code, corrected for its size, and set against HSE06's band edges", "program": "VASP 6.6.1 for the supercells' structures, with our DFT code for their energies, our DFT code for the band edges and the permittivity, and pydefect 0.10.1 for the correction", "known_error": "Twenty donors' levels were 0.15 eV from measured ones on average, but the seven deeper than 0.1 eV were 0.4 off and the worst 1.4; formation energies were 0.5 eV off for Schottky and Frenkel pairs, nearly all in halides, and a like calculation of neutral oxygen vacancies was 0.8 eV off. All those tests but the oxygen vacancies' had VASP's energies for the supercells, and not our DFT code's. The cells weren't relaxed again in our DFT code, which would usually change the energies only slightly."}, "notes": ["The remaining notes are on the crystal's structure and ground state.", "The gap of an oxide of Zn, Cd, In or tetravalent Sn in r²SCAN is often half the real one."], "caution": "Some of these results are doubtful; see the notes after them.", "structure": {"cell": {"a": 11.506, "b": 3.174, "c": 6.763, "beta": 109.02}, "sites": [["In", "2a", 0, 0, 0], ["Ga", "2a", 0.2506, 0, 0.656], ["Ga", "2a", 0.4943, 0, 0.5226], ["Ga", "2a", 0.7876, 0, 0.2452], ["O", "2a", 0.3602, 0, 0.9164], ["O", "2a", 0.3065, 0, 0.4133], ["O", "2a", 0.6669, 0, 0.5822], ["O", "2a", 0.6329, 0, 0.074], ["O", "2a", 0.9572, 0, 0.291], ["O", "2a", 0.9924, 0, 0.6826]], "relaxed_in": "r²SCAN", "starting_structure": "a calculated one from the Alexandria database"}, "values": {"host_band_gap_eV": 3.35, "stable_charges": [1, 0], "further_charges_may_be_stable": true, "transition_levels": [{"charges": "+1/0", "above_valence_band_eV": 3.33, "below_conduction_band_eV": 0.02, "kind": "shallow donor"}], "formation_energy_with_fermi_level_at_valence_band_top_eV": {"+1": -1.22, "0": 2.11}, "formation_energy_with_fermi_level_in_mid_gap_eV": 0.45, "growth_for_these_energies": {"favours_the_defect": "most", "chemical_potentials_from_elements_at_0_K_eV": {"Cl": -1.85, "O": -3.0}, "in_equilibrium_with": ["the phases into which the crystal would decompose, in its place", "solid Ga₂O₃ from the Materials Project", "solid InGaO₃ from the Materials Project", "solid In₇Cl₉ from the Materials Project", "solid InOCl from the Materials Project"]}}, "ground_state": {"method": "r²SCAN", "program": "our DFT code", "energy_above_hull_meV_per_atom": 96, "magnetic_order": "none"}, "notes_on_the_results": {"notes": ["The perfect crystal gains by a distortion that a defect or a carrier set off in another calculation, so it is probably unstable at 0 K, and these numbers are for the undistorted form.", "Charges from +1 to −1 were calculated, in a supercell of 90 atoms whose images lie 9.5 Å apart. There, at one mean-value k-point, away from Γ, VASP relaxed twelve defect structures with PBEsol, and then, with r²SCAN, the best at each charge that the defect held. A relaxation stops, often at its first step in the second functional, once it is predicted to gain under 4 meV more in the first or 8 meV in the second, and that gain is counted. One that runs out of steps may have up to 50 meV left. The size correction (after Kumagai and Oba) uses a static permittivity of 10.1 to 19.0 by axis. Of three sites it is on the one that is lowest at a charge of +1, by 0.02 and 0.28 eV in PBEsol. Its other charges were started only there, and on another site its levels may differ. Of the six sites that O has, only three were calculated.", "Aligned by the mean electrostatic potential, HSE06's valence-band top lies 0.72 eV below r²SCAN's, and its conduction-band bottom 0.29 eV above r²SCAN's, whose gap is 2.33 eV with the supercell's settings. Unless it is said below, a deep level stays put while those edges move, so its depth changes by that edge's shift.", "The formation energies and levels are from single points in our DFT code with r²SCAN, at the same k-point, on the structures that VASP relaxed: the perfect cell's and the defect's at a charge of +1. The elements' energies are our DFT code's too, as the chemical potentials are. The structures, the spins, the orbitals that decide which states count and the band masses are VASP's. So are r²SCAN's own gap and band edges above.", "The level (+1/0) is shallow: no deeper state of its electron was found by a search that began in PBEsol, and a hydrogen-like model with a calculated band mass of 0.25 free-electron masses binds it by roughly 0.019 eV.", "At a charge of +1, it has 3 Ga at 2.38 Å and 2 O at 2.84 Å, where O had 4 Ga at 1.92 to 2.04 Å and 2 O at 2.76 Å (of which 1 Ga is now 3.35 Å away), and lies 0.3 Å off the site, and one Ga atom has moved 1.5 Å away from the defect's site.", "These energies put the crystal 96 meV per atom above its competing phases of other formulas, so it is taken as level with them, which narrows the chemical potentials' range or fixes them.", "At a charge of −1 the extra electrons spread widely from each of the search's usual starting structures that settled in PBEsol, whose conduction band lies too low. So four distorted starting structures were relaxed again at a k-point where that band lies 1.08 eV higher. None gave a settled structure with those electrons localised in the gap. A DX centre isn't ruled out.", "Cl₂ and O₂ are taken as no richer than at 1000 K and 1 bar, and all else is at 0 K. With the Fermi level less than 1.22 eV above the valence-band top its energy is below zero, so it would form until it had pushed the Fermi level back. No growth is in equilibrium with so unstable a crystal. Its own atoms' chemical potentials are on average 0.10 eV higher than those that are used, and one element's may be many times that, which would shift the formation energies, but not the levels. The supercell's shape and volume were held, and the strain around this Cl reaches its images, so the formation energies may be too high or too low.", "Only the nearest neighbours are listed, so longer bonds may be left out. HSE06 often makes so wide a gap too narrow, by a few tenths of an eV or, in the widest, by over 2 eV, so levels may lie further from one edge or both than is given, and one just inside the true gap may be missed. The edges' error also passes into the formation energies of charged states, and of those with a shallow or localised carrier.", "The remaining notes are on the crystal's structure and ground state.", "The crystal's relaxation moved far from the starting structure."]}, "run_times": {"this_property": ["Our DFT code, r²SCAN single point, 3 runs: from 8 s (10 atoms, 96 k-points) to 88 s (90 atoms, 1 k-point, charged cell) on 4 vCPUs, summing to 2.4 min.", "Our DFT code, HSE06 single point with band energies (10 atoms, 96 k-points, bands at 3 k-points): 15 min on 16 vCPUs (AMD EPYC).", "Our DFT code, r²SCAN single point with band energies (10 atoms, 225 k-points, bands at 4 k-points): 11 s on 4 vCPUs (AMD EPYC).", "Our DFT code, r²SCAN DFPT Γ-point phonons, permittivity and Born charges with their ground state (10 atoms, 135 k-points, further k-points of its own for the field's response): 41 s on 16 vCPUs (AMD EPYC).", "pydefect, finite-size charge corrections, 11 runs: 2 to 4 s each on 4 vCPUs (Intel Xeon), summing to 33 s.", "Its runs, timed or not, include those on the perfect crystal, and any on an element, but not those behind its hull of competing phases."]}}